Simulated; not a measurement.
{"formula": "Ni3(PO4)2", "space_group": "P-1", "property": "band gap and magnetic moments under pressure", "method": {"name": "r²SCAN+U (U = 2.4 eV on Ni), from cells of slightly less and more volume with the shape and atoms relaxed, at 0 K", "program": "dft", "known_error": "In our tests of r²SCAN on nine mostly stiff crystals without moments, the gap's dE/d ln V was on average 1.0 eV from the measured one and its dE/dP 7 meV per GPa, though a soft crystal's error per GPa can be many times that, and those tests say nothing of a magnet's slopes."}, "notes": ["The remaining notes are on the crystal's structure and ground state.", "In our tests on oxides of divalent Mn or Ni, the gap in r²SCAN with a U was mostly too narrow, by up to 1.8 eV.", "r²SCAN+U can choose the wrong magnetic order, or give one to a crystal that really has none."], "caution": "Some of these results are doubtful; see the notes after them.", "structure": {"cell": {"a": 4.839, "b": 5.189, "c": 6.375, "alpha": 74.82, "beta": 87.43, "gamma": 66.96}, "sites": [["Ni", "1a", 0, 0, 0], ["Ni", "2i", 0.3044, 0.2408, 0.3002], ["P", "2i", 0.3551, 0.3723, 0.7772], ["O", "2i", 0.1379, 0.6881, 0.6902], ["O", "2i", 0.2487, 0.2268, -0.0093], ["O", "2i", 0.3274, 0.6365, 0.1786], ["O", "2i", 0.3839, 0.1847, 0.6186]], "relaxed_in": "r²SCAN+U (U = 2.4 eV on Ni)", "starting_structure": "a calculated one from the Open Quantum Materials Database"}, "values": {"gap_slope_with_pressure_meV_per_GPa": null, "gap_slope_with_log_volume_eV": null, "least_direct_gap_slope_with_log_volume_eV": null, "log_moment_slope_with_log_volume": 0.07, "hydrostatic_bulk_modulus_GPa": 92.3}, "ground_state": {"method": "r²SCAN+U", "program": "dft", "energy_above_hull_meV_per_atom": 52, "band_gap_eV": 2.88, "magnetic_order": "antiferromagnetic"}, "notes_on_the_results": {"notes": ["With 2% less and more volume (steps of 0.02 in ln V), and the shape and atoms relaxed, in the same magnetic order, the pressure changes by +1.88 and −1.81 GPa, which is a bulk modulus of 92.3 GPa. Each 1% of volume changes a by 0.29%, b by 0.53% and c by 0.20%, and the angles too.", "The r²SCAN+U gap changes by +99 meV when squeezed and by −84 meV when stretched. Those make no single slope. The squeezed side alone gives a dE/d ln V of −4.96 eV and the stretched side −4.20, and neither counts as a result.", "The least direct gap changes by +94 meV when squeezed and by −80 meV when stretched. Those make no single slope. The squeezed side alone gives a dE/d ln V of −4.68 eV and the stretched side −3.98, and neither counts as a result.", "The integral of the spin density's size, which is 0.45 μB per atom, changes by −0.13% when squeezed and by +0.13% when stretched, so d ln m/d ln V is 0.07.", "The remaining notes are on the crystal's structure and ground state.", "The crystal lies 52 meV per atom above another structure of this formula, a measured one (COD 9005770) in space group P2_1/c."]}, "run_times": {"this_property": ["r²SCAN+U relaxation in a fixed cell, 11 runs (26 atoms, 140 k-points, spin-polarised): from 34 s (2 steps) to 1.7 min (3 steps) on 16 vCPUs, summing to 10 min.", "r²SCAN+U single point with band energies, 3 runs (26 atoms, 140 k-points, spin-polarised): from 26 s (bands at 83 k-points) to 34 s (bands at 77 k-points) on 16 vCPUs (AMD EPYC), summing to 93 s.", "Together these used 3.2 vCPU-hours."]}}